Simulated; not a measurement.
{"formula": "Ti4Ir2Pd3", "space_group": "C2/m", "property": "magnetic moments under pressure", "method": {"name": "r²SCAN, from cells of slightly less and more volume with the shape and atoms relaxed, at 0 K", "program": "dft", "known_error": "In our tests of r²SCAN on three strongly magnetic metals, the net moment's fall with pressure was within 12% of the measured one in two of them, but three times too small in YFe₂, and in 29 crystals whose d ln m/d ln V was 1 or more, another meta-GGA found no magnetic order in half, and typically differed by a factor of two in the rest."}, "notes": ["The values leave out spin–orbit coupling."], "caution": "Some of these results are doubtful; see the notes after them.", "structure": {"cell": {"a": 8.209, "b": 4.068, "c": 8.305, "beta": 99.87}, "sites": [["Ti", "4i", 0.0257, 0, 0.3382], ["Ti", "4i", 0.3384, 0, 0.1158], ["Ir", "4i", 0.3202, 0, 0.7928], ["Pd", "2a", 0, 0, 0], ["Pd", "4i", 0.3375, 0, 0.4384]], "relaxed_in": "r²SCAN", "starting_structure": "a calculated one from the Alexandria database"}, "values": {"log_moment_slope_with_log_volume": null, "hydrostatic_bulk_modulus_GPa": 190}, "ground_state": {"method": "r²SCAN", "program": "dft", "energy_above_hull_meV_per_atom": 75, "magnetic_order": "ferromagnetic", "kind_of_order_is_decided_in_this_method": false}, "notes_on_the_results": {"notes": ["With 2% less and more volume (steps of 0.02 in ln V), and the shape and atoms relaxed, in the same magnetic order, the pressure changes by +3.98 and −3.61 GPa, which is a bulk modulus of 190 GPa. Each 1% of volume changes a by 0.14%, b by 0.50% and c by 0.29%, and the angles too.", "The integral of the spin density's size, which is 0.20 μB per atom, changes by +0.40% when squeezed and by −1.32% when stretched. Those make no single slope, as where the spin state changes. The squeezed side alone gives a d ln m/d ln V of −0.20 and the stretched side −0.66, and neither counts as a result.", "The remaining notes are on the crystal's structure and ground state.", "The magnetic order is undecided, since the lowest states are too close to rank with confidence. DFT often gives a metal weak moments that the real one lacks, so this one's may not be real."]}, "run_times": {"this_property": ["r²SCAN relaxation in a fixed cell, 9 runs (9 atoms, 648 k-points, spin-polarised): from 46 s (3 steps) to 1.7 min (4 steps) on 16 vCPUs (Intel Xeon), summing to 12 min."]}}